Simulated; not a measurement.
{"formula": "La(OH)Se", "space_group": "P2_1/m", "property": "orbital make-up of the electronic states", "method": {"name": "r²SCAN, with Löwdin's projections of the states", "program": "our DFT code", "known_error": "In our tests on 61 crystals, our DFT code and VASP agreed within 0.05 eV on a centre and 1 point on a share nine times in ten, but another choice of orbitals often changes a share by 10 to 60% of itself, and typically moves a centre by 0.1 eV, or by 0.3 for an early metal's d and 0.7 for a metal's p."}, "notes": ["Our DFT code projects the states on free atoms' orbitals, made orthogonal by Löwdin's method, and our own script averages over energy, so counts and shares are approximate.", "A shell's centre is the mean energy of the middle 80% of its filled states, over all its element's atoms, and its marks are the means around their 10% and 90% points. Its count includes its share of the bonds, so a formally empty shell has one too.", "What a shell has below the lowest energy that is counted, as in the 2s bands of N, O and F, is left out, so its count can be short.", "Energies are from the valence-band top, and states are counted down to −12 eV. A shell may have gaps between its marks, so its centre is a mean and needn't be a level. Weight in a distant band can pull a mark far out, and the centre too.", "The shares of the highest filled and the lowest empty state are means over any states that are degenerate with them. Those within 0.3 eV can differ, since a flatter band nearby can outweigh that state.", "The rest of the states lies in shells that aren't named, such as most elements' outer s, or in no orbital, as between the atoms. Most metals' empty p shells aren't projected on, so their neighbours' counts and shares take in part of that weight.", "The d shell of La is wide enough to take in part of the neighbours' states, so its weight in the filled states can be too high.", "The f shell of La is empty in the free atom, so its count is mixed in from other states, and its weight in the filled states depends much on the projection.", "r²SCAN puts the empty f levels of La too low, so their share of the lowest empty states can be too high.", "These states are calculated without spin–orbit coupling, which would split Se 4p.", "The remaining notes are on the crystal's structure and ground state.", "The gap in r²SCAN is typically 20 to 30% too narrow, by our tests."], "structure": {"cell": {"a": 5.978, "b": 4.265, "c": 6.804, "beta": 114.19}, "sites": [["La", "2e", 0.1505, 0.25, 0.2825], ["O", "2e", 0.8276, 0.25, 0.9072], ["H", "2e", 0.6621, 0.25, 0.9001], ["Se", "2e", 0.6882, 0.25, 0.3575]], "relaxed_in": "r²SCAN", "starting_structure": "a calculated one, made by putting other elements into a structure from the Materials Project or the Crystallography Open Database and relaxing it with the learned potential PET-OMat"}, "values": {"filled_shells": {"La 5d": {"electrons_per_atom": 1.4, "centre_eV": -2.75, "lower_mark_eV": -9.1, "upper_mark_eV": -0.7}, "La 4f": {"electrons_per_atom": 0.2, "centre_eV": -1.58, "lower_mark_eV": -5.1, "upper_mark_eV": -0.3}, "O 2p": {"electrons_per_atom": 4.8, "centre_eV": -4.19, "lower_mark_eV": -6.8, "upper_mark_eV": -2.7}, "H 1s": {"electrons_per_atom": 0.3, "centre_eV": -6.71, "lower_mark_eV": -6.9, "upper_mark_eV": -5.7}, "Se 4p": {"electrons_per_atom": 4.7, "centre_eV": -1.0, "lower_mark_eV": -1.9, "upper_mark_eV": -0.3}}, "shares_within_0.3_eV_of_the_valence_band_top_percent": {"Se 4p": 83, "La 4f": 5, "La 5d": 5, "O 2p": 4, "the rest": 3}, "shares_within_0.3_eV_of_the_conduction_band_bottom_percent": {"La 5d": 67, "La 4f": 22, "Se 4p": 4, "O 2p": 1, "H 1s": 1, "the rest": 5}, "shares_of_the_highest_filled_state_percent": {"Se 4p": 84, "La 4f": 7, "La 5d": 4, "O 2p": 4, "the rest": 1}, "shares_of_the_lowest_empty_state_percent": {"La 5d": 77, "La 4f": 12, "Se 4p": 6, "O 2p": 1, "the rest": 4}}, "ground_state": {"method": "r²SCAN", "program": "our DFT code", "energy_above_hull_meV_per_atom": 0, "magnetic_order": "none"}, "run_times": {"this_property": ["Our DFT code, r²SCAN single point with density of states (8 atoms, 120 k-points, 1,170-point k-mesh for the density of states): 15 s on 16 vCPUs (Intel Xeon)."]}}